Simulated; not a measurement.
{"formula": "La2Rh2Si", "space_group": "C2/c", "property": "Bader charges", "method": {"name": "r²SCAN, with Bader's analysis of the density", "program": "our DFT code", "known_error": "In our tests on over 100 crystals, our DFT code's and VASP's mean charges of an element differed by 0.01 e in the median, and by about 0.3 e at most, in perchlorates, where our DFT code's match a calculation with all the electrons."}, "notes": ["A Bader charge is not an oxidation state: in a salt it's usually smaller, and in an alloy it also counts how the atoms share the space.", "Our own script averages the atoms' charges, and gives any maximum of the density on a bond between two like atoms of a non-metal or metalloid to those atoms.", "Electrons between the atoms, as in an electride, count as an atom's unless the density has a maximum there."], "structure": {"cell": {"a": 9.966, "b": 5.774, "c": 7.772, "beta": 105.74}, "sites": [["La", "8f", 0.1508, 0.1418, 0.1508], ["Rh", "8f", 0.1226, 0.365, 0.5106], ["Si", "4e", 0, 0.6142, 0.25]], "relaxed_in": "r²SCAN", "starting_structure": "a calculated one from the Alexandria database"}, "values": {"mean_charges_e": {"La": 1.34, "Rh": -1.21, "Si": -0.27}, "mean_basin_volumes_Å3": {"La": 22.0, "Rh": 22.1, "Si": 19.4}}, "ground_state": {"method": "r²SCAN", "program": "our DFT code", "energy_above_hull_meV_per_atom": 52, "magnetic_order": "none"}, "run_times": {"this_property": ["Our DFT code, r²SCAN single point with Bader charges (10 atoms, 400 k-points): 16 s on 16 vCPUs (AMD EPYC)."]}}